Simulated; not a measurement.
{"formula": "HfFeAl4", "space_group": "Pmma", "property": "plasma frequency and Fermi velocity", "method": {"name": "r²SCAN", "program": "The DFT code and BoltzTraP2 26.3.1", "known_error": "In our tests on 28 metals, its plasma frequencies missed the measured ones by 13% in the median and were mostly too high, most of all in the magnets Fe and FeSn, at 1.7 and 2.6 times the measured."}, "notes": ["BoltzTraP2 interpolated the bands from 672 irreducible k-points. The sums over the Fermi surface are at 300 K, without spin–orbit coupling. The plasma frequency is Drude's, unscreened. All electrons are taken to have one mean free path λ, which isn't calculated. Correlations that make electrons heavier are left out.", "These are the figures of the magnetic order that is given, and can change much with that order.", "The remaining notes are on the crystal's structure and ground state.", "r²SCAN puts the magnetic metals Cr, Fe and Co too low in energy beside many of their compounds, so one that has been made can seem unstable, most of all where that element is among its competing phases.", "r²SCAN can give a metal moments that are too large, or that the real one lacks, and can choose the wrong order."], "structure": {"cell": {"a": 7.428, "b": 3.916, "c": 6.446}, "sites": [["Hf", "2e", 0.25, 0, 0.3882], ["Fe", "2e", 0.25, 0, 0.7891], ["Al", "2a", 0, 0, 0], ["Al", "2f", 0.25, 0.5, 0.0456], ["Al", "4j", 0.0652, 0.5, 0.6868]], "relaxed_in": "r²SCAN", "starting_structure": "a calculated one from the Alexandria database"}, "values": {"plasma_frequency_eV": 2.34, "rms_fermi_velocity_1e5_m_per_s": 2.97, "resistivity_times_mean_free_path_1e-16_ohm_m2": 29.6, "lowest_plasma_frequency_eV": 1.77, "highest_plasma_frequency_eV": 2.69, "resistivity_times_mean_free_path_along_best_axis_1e-16_ohm_m2": 23.7, "resistivity_times_mean_free_path_along_worst_axis_1e-16_ohm_m2": 45.8}, "ground_state": {"method": "r²SCAN", "program": "dft", "energy_above_hull_meV_per_atom": 141, "magnetic_order": "antiferromagnetic"}, "notes_on_the_results": {"notes": ["The plasma frequency is 2.69 eV along c, 2.47 along a and 1.77 along b, with a root mean square of 2.34. On their own k-mesh, these sums have 0.37 states per eV and atom at the Fermi level.", "The resistivity times λ is 23.7 × 10⁻¹⁶ Ω m² along c, 26.9 along a and 45.8 along b, with a harmonic mean of 29.6."]}, "run_times": {"this_property": ["r²SCAN single point with band energies, 8 runs (24 atoms, 240 k-points, spin-polarised): from 28 s (bands at 108 k-points) to 2.1 min (bands at 320 k-points) on 16 vCPUs, summing to 11 min.", "BoltzTraP2, band interpolation and Boltzmann transport, 4 runs (24 atoms, 20 bands): from 3 s (45 irreducible k-points) to 6 s (672 irreducible k-points) on 4 vCPUs (AMD EPYC), summing to 16 s.", "Together these used 2.9 vCPU-hours."]}}